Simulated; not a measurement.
{"formula": "VAsO4", "space_group": "P2_1/c", "property": "phonon spectrum", "method": {"name": "harmonic phonons by finite displacements in r²SCAN", "program": "The DFT code for the forces and phonopy 4.13 for the interpolation, with our own scripts for the force constants and sums", "known_error": "In our tests of r²SCAN on magnetic insulators, mostly with a U, the highest optical frequency at Γ, without any longitudinal shift, was typically 1% from the measured one and at worst 35% (17 crystals), and the entropy, which lacks the spins' part, up to 22% too low (4)."}, "notes": ["The force constants are from frozen waves at 8 distinct wavevectors, on a superlattice that is at least 11 Å across.", "The LO–TO splitting is from Born charges and ε∞ found by perturbation theory with PBEsol+U, on the crystal as relaxed in PBEsol+U, with a U of 2.4 eV on V, so the longitudinal modes and the highest frequency are less sure than the rest.", "The optical frequencies at Γ are without the shift of the longitudinal modes.", "The sums over the modes are given whether or not the crystal survives to each temperature, and leave out anharmonicity, thermal expansion and the spins' part.", "An instability between the calculated wavevectors could be missed, as could a weak one to a uniform strain.", "The Debye temperature is that of a Debye spectrum with the same mean frequency, and can lie far from the usual one, which rests on the sound waves.", "The dispersion's lines are in the reciprocal axes of the conventional cell, and run from Γ up to the wave that doubles the primitive cell. A point with * is interpolated, which is least sure for the lowest branches, and can make a real mode imaginary. At ζ = 0 the longitudinal modes have their shift for that direction.", "Wavevectors q are in the reciprocal axes of the conventional cell.", "The remaining notes are on the crystal's structure and ground state.", "r²SCAN can choose the wrong magnetic order, or give one to a crystal that really has none."], "caution": "The crystal's structure or ground state is in some doubt; see the notes after the results.", "structure": {"cell": {"a": 6.412, "b": 5.961, "c": 7.916, "beta": 113.13}, "sites": [["V", "4e", 0.1331, 0.1082, 0.2118], ["As", "4e", 0.294, 0.6013, 0.1441], ["O", "4e", 0.1134, 0.6705, 0.5701], ["O", "4e", 0.1459, 0.0534, 0.7441], ["O", "4e", 0.2879, 0.4871, 0.9496], ["O", "4e", 0.449, 0.1691, 0.2068]], "relaxed_in": "r²SCAN", "starting_structure": "a calculated one from the Materials Project"}, "values": {"has_imaginary_modes": false, "highest_frequency_cm-1": 981, "optical_frequencies_at_gamma_cm-1": [76, 118, 121, 127, 146, 147, 152, 153, 170, 174, 178, 178, 180, 180, 193, 201, 217, 222, 240, 243, 245, 253, 260, 275, 278, 288, 300, 301, 308, 316, 330, 330, 345, 347, 357, 364, 372, 387, 390, 420, 421, 450, 455, 465, 471, 474, 489, 489, 508, 510, 526, 551, 551, 677, 686, 706, 728, 748, 779, 781, 804, 847, 847, 850, 870, 894, 903, 908, 934], "highest_longitudinal_frequency_at_gamma_cm-1": 981, "frequencies_at_zone_boundary_cm-1": {"q = (0, 0, 1/2)": [49, 49, 74, 74, 115, 115, 135, 135, 151, 151, 155, 155, 164, 164, 177, 177, 193, 193, 216, 216, 222, 222, 240, 240, 253, 253, 290, 290, 294, 294, 303, 303, 321, 321, 336, 336, 354, 354, 373, 373, 397, 397, 411, 411, 457, 457, 460, 460, 488, 488, 510, 510, 533, 533, 557, 557, 680, 680, 721, 721, 762, 762, 796, 796, 850, 850, 861, 861, 890, 890, 972, 972], "q = (0, 1/2, 0)": [57, 57, 101, 101, 127, 127, 137, 137, 148, 148, 157, 157, 177, 177, 190, 190, 207, 207, 213, 213, 223, 223, 238, 238, 247, 247, 274, 274, 303, 303, 311, 311, 335, 335, 338, 338, 351, 351, 371, 371, 394, 394, 407, 407, 454, 454, 473, 473, 487, 487, 513, 513, 531, 531, 555, 555, 716, 716, 739, 739, 762, 762, 804, 804, 850, 850, 862, 862, 894, 894, 926, 926], "q = (1/2, 0, 1/2)": [74, 74, 100, 100, 108, 108, 128, 128, 147, 147, 159, 159, 169, 169, 195, 195, 212, 212, 215, 215, 222, 222, 232, 232, 248, 248, 279, 279, 299, 299, 310, 310, 318, 318, 333, 333, 356, 356, 374, 374, 403, 403, 414, 414, 432, 432, 485, 485, 497, 497, 503, 503, 523, 523, 549, 549, 679, 679, 719, 719, 770, 770, 800, 800, 848, 848, 862, 862, 915, 915, 930, 930], "q = (1/2, 0, 0)": [76, 79, 83, 106, 107, 108, 129, 131, 135, 139, 152, 162, 169, 176, 189, 194, 197, 205, 218, 220, 222, 228, 236, 245, 249, 256, 258, 289, 292, 297, 299, 300, 334, 335, 339, 348, 352, 357, 376, 376, 391, 396, 399, 405, 432, 437, 471, 482, 491, 494, 506, 513, 527, 528, 557, 567, 678, 686, 706, 727, 765, 780, 785, 796, 845, 852, 852, 888, 896, 907, 935, 948], "q = (0, 1/2, 1/2)": [90, 90, 96, 96, 117, 117, 146, 146, 154, 154, 164, 164, 164, 164, 185, 185, 204, 204, 206, 206, 219, 219, 242, 242, 263, 263, 267, 267, 298, 298, 312, 312, 322, 322, 337, 337, 356, 356, 366, 366, 388, 388, 405, 405, 462, 462, 469, 469, 496, 496, 514, 514, 527, 527, 560, 560, 723, 723, 736, 736, 754, 754, 784, 784, 852, 852, 860, 860, 891, 891, 949, 949], "q = (1/2, 1/2, 1/2)": [98, 98, 117, 117, 126, 126, 127, 127, 138, 138, 163, 163, 178, 178, 183, 183, 196, 196, 221, 221, 238, 238, 249, 249, 258, 258, 275, 275, 281, 281, 299, 299, 329, 329, 338, 338, 355, 355, 362, 362, 394, 394, 417, 417, 440, 440, 484, 484, 502, 502, 508, 508, 533, 533, 546, 546, 717, 717, 738, 738, 739, 739, 803, 803, 851, 851, 864, 864, 916, 916, 917, 917], "q = (1/2, 1/2, 0)": [106, 106, 111, 111, 112, 112, 127, 127, 152, 152, 159, 159, 169, 169, 184, 184, 207, 207, 228, 228, 237, 237, 245, 245, 258, 258, 269, 269, 289, 289, 308, 308, 326, 326, 337, 337, 342, 342, 356, 356, 405, 405, 411, 411, 434, 434, 492, 492, 497, 497, 514, 514, 521, 521, 558, 558, 712, 712, 739, 739, 749, 749, 791, 791, 849, 849, 878, 878, 896, 896, 931, 931]}, "dispersion_cm-1": {"(ζ, 0, 0)": {"ζ = 0": [0, 0, 0, 76, 118, 122, 127, 146, 147, 152, 153, 170, 174, 178, 179, 180, 181, 195, 201, 217, 222, 240, 243, 245, 253, 268, 275, 286, 288, 300, 301, 308, 316, 330, 345, 347, 353, 357, 367, 372, 387, 390, 420, 421, 455, 459, 465, 471, 478, 489, 489, 510, 526, 551, 551, 566, 677, 687, 706, 728, 760, 779, 781, 804, 847, 847, 850, 894, 894, 908, 934, 945], "ζ = 1/4*": [38, 50, 81, 96, 110, 122, 125, 134, 136, 144, 146, 157, 167, 180, 183, 194, 198, 203, 216, 218, 226, 231, 233, 238, 243, 268, 271, 291, 294, 296, 305, 309, 312, 328, 345, 345, 354, 355, 372, 378, 392, 396, 409, 411, 441, 442, 469, 485, 487, 487, 492, 512, 528, 543, 553, 567, 677, 687, 706, 728, 762, 781, 781, 801, 846, 850, 851, 891, 896, 907, 935, 947], "ζ = 1/2": [76, 79, 83, 106, 107, 108, 129, 131, 135, 139, 152, 162, 169, 176, 189, 194, 197, 205, 218, 220, 222, 228, 236, 245, 249, 256, 258, 289, 292, 297, 299, 300, 334, 335, 339, 348, 352, 357, 376, 376, 391, 396, 399, 405, 432, 437, 471, 482, 491, 494, 506, 513, 527, 528, 557, 567, 678, 686, 706, 727, 765, 780, 785, 796, 845, 852, 852, 888, 896, 907, 935, 948]}, "(0, ζ, 0)": {"ζ = 0": [0, 0, 0, 76, 118, 121, 127, 147, 148, 152, 156, 170, 174, 178, 179, 180, 181, 193, 204, 217, 238, 243, 245, 253, 257, 260, 275, 278, 291, 300, 301, 316, 330, 330, 345, 347, 347, 358, 364, 372, 387, 393, 420, 421, 450, 455, 465, 471, 474, 489, 508, 509, 510, 544, 551, 551, 686, 706, 728, 748, 769, 781, 781, 804, 847, 848, 850, 870, 894, 903, 908, 949], "ζ = 1/4*": [19, 52, 81, 95, 114, 126, 133, 140, 146, 158, 159, 161, 167, 173, 179, 183, 195, 200, 201, 224, 233, 241, 246, 247, 256, 263, 271, 272, 286, 297, 307, 315, 327, 332, 339, 347, 348, 358, 360, 384, 392, 396, 402, 418, 451, 456, 471, 472, 484, 485, 507, 511, 520, 542, 551, 554, 697, 711, 732, 751, 762, 769, 794, 806, 848, 849, 854, 868, 893, 900, 913, 941], "ζ = 1/2": [57, 57, 101, 101, 127, 127, 137, 137, 148, 148, 157, 157, 177, 177, 190, 190, 207, 207, 213, 213, 223, 223, 238, 238, 247, 247, 274, 274, 303, 303, 311, 311, 335, 335, 338, 338, 351, 351, 371, 371, 394, 394, 407, 407, 454, 454, 473, 473, 487, 487, 513, 513, 531, 531, 555, 555, 716, 716, 739, 739, 762, 762, 804, 804, 850, 850, 862, 862, 894, 894, 926, 926]}, "(0, 0, ζ)": {"ζ = 0": [0, 0, 0, 76, 118, 121, 127, 146, 147, 152, 153, 170, 174, 178, 179, 180, 181, 193, 201, 217, 222, 240, 243, 245, 253, 260, 275, 281, 288, 300, 301, 308, 321, 330, 332, 345, 347, 357, 372, 381, 387, 390, 420, 422, 453, 455, 465, 471, 481, 489, 489, 510, 526, 551, 551, 565, 677, 690, 706, 728, 755, 779, 781, 804, 847, 847, 850, 873, 894, 908, 934, 981], "ζ = 1/4*": [27, 35, 43, 88, 106, 121, 129, 144, 148, 149, 155, 165, 168, 176, 176, 179, 186, 196, 206, 217, 219, 229, 239, 247, 256, 259, 277, 287, 290, 299, 301, 312, 316, 324, 337, 341, 348, 358, 370, 377, 391, 395, 413, 418, 454, 456, 462, 467, 482, 490, 498, 515, 524, 546, 552, 563, 678, 685, 712, 726, 757, 772, 786, 804, 848, 850, 850, 870, 891, 897, 952, 980], "ζ = 1/2": [49, 49, 74, 74, 115, 115, 135, 135, 151, 151, 155, 155, 164, 164, 177, 177, 193, 193, 216, 216, 222, 222, 240, 240, 253, 253, 290, 290, 294, 294, 303, 303, 321, 321, 336, 336, 354, 354, 373, 373, 397, 397, 411, 411, 457, 457, 460, 460, 488, 488, 510, 510, 533, 533, 557, 557, 680, 680, 721, 721, 762, 762, 796, 796, 850, 850, 861, 861, 890, 890, 972, 972]}}, "density_of_states": {"bin_width_cm-1": 50, "percent_of_modes": [0, 4, 9, 10, 10, 8, 9, 7, 5, 6, 6, 3, 0, 1, 4, 4, 2, 6, 3, 1]}, "mean_frequency_cm-1": 412, "mean_frequency_by_element_cm-1": {"V": 277, "As": 325, "O": 468}, "debye_temperature_of_the_mean_frequency_K": 791, "widest_gap_cm-1": 100, "branch_groups": [{"branches": 56, "range_cm-1": [0, 577], "kinetic_energy_percent": {"O": 61, "V": 21, "As": 18}}, {"branches": 8, "range_cm-1": [677, 806], "kinetic_energy_percent": {"O": 88, "As": 12}}, {"branches": 8, "range_cm-1": [845, 981], "kinetic_energy_percent": {"O": 87, "As": 12}}], "zero_point_energy_meV_per_atom": 76.6, "vibrational_free_energy_meV_per_atom": {"50 K": 77, "100 K": 75, "200 K": 68, "298 K": 53, "600 K": -26, "1000 K": -184}, "vibrational_entropy_J_per_K_mol_atoms": {"50 K": 0.9, "100 K": 3.9, "200 K": 11.1, "298 K": 17.4, "600 K": 31.7, "1000 K": 43.7}, "isochoric_heat_capacity_J_per_K_mol_atoms": {"50 K": 2.2, "100 K": 6.9, "200 K": 13.9, "298 K": 17.8, "600 K": 22.5, "1000 K": 24.0}, "isochoric_specific_heat_at_298_K_J_per_g_K": 0.564, "mean_on_site_force_constant_N_per_m": {"V": 286, "As": 726, "O": 268}, "rms_displacement_along_one_axis_at_298_K_Å": {"V": 0.074, "As": 0.069, "O": 0.096}, "rms_displacement_along_one_axis_at_0_K_Å": {"V": 0.04, "As": 0.034, "O": 0.059}, "rms_displacement_by_axis_at_298_K_Å": {"V": {"a": 0.073, "b": 0.071, "c": 0.082}, "As": {"a": 0.062, "b": 0.072, "c": 0.076}, "O": {"a": 0.087, "b": 0.106, "c": 0.1}}}, "ground_state": {"method": "r²SCAN", "program": "dft", "energy_above_hull_meV_per_atom": 164, "magnetic_order": "ferromagnetic"}, "notes_on_the_results": {"notes": ["The zone's boundary is listed only where a wave doubles the cell. The softest mode there has 37% of its kinetic energy on O, 37% on As and 27% on V, and moves the atoms mostly along b. O moves furthest.", "The forces are those of its calculated ferromagnetic order at 0 K.", "The remaining notes are on the crystal's structure and ground state.", "Another structure of this formula, one built by analogy with a form of VPO₄, in space group Cmcm, lies 90 meV per atom below the crystal.", "Without a U, the gap in r²SCAN of a compound with moments on an open d shell can be several times too narrow."]}, "run_times": {"this_property": ["r²SCAN single point, 163 runs (spin-polarised): from 61 s (24 atoms, 240 k-points) to 15 min (48 atoms, 120 k-points) on 16 vCPUs, summing to 7.7 h.", "PBEsol+U single point, 4 runs (24 atoms, spin-polarised): from 7 s (3×3×3 k-mesh, light settings) to 10 s (36 k-points) on 4 vCPUs (AMD EPYC), summing to 33 s.", "PBEsol+U single point (24 atoms, 150 k-points, spin-polarised): 10 s on 16 vCPUs (AMD EPYC).", "PBEsol+U search for the lowest filling of the orbitals, 2 runs (24 atoms, 12 k-points, spin-polarised, light settings): 7 to 49 s each on 4 vCPUs (AMD EPYC).", "PBEsol+U relaxation (24 atoms, 36 k-points, spin-polarised, 11 steps): 13 s on 16 vCPUs (AMD EPYC).", "PBEsol+U single point with band energies, 2 runs (24 atoms, 150 k-points, spin-polarised): 14 s (bands at 42 k-points) and 18 s (bands at 105 k-points) on 16 vCPUs (AMD EPYC).", "PBEsol+U DFPT permittivity and Born charges with their ground state (24 atoms, 100 k-points, further k-points of its own for the field's response, spin-polarised): 87 s on 16 vCPUs (AMD EPYC).", "phonopy, phonon spectrum and thermal properties from given force constants (24 atoms): 9 s on 4 vCPUs (AMD EPYC).", "phonopy, phonon density of states from given force constants (24 atoms): 4 s on 4 vCPUs (AMD EPYC).", "phonopy, phonon dispersion from given force constants (24 atoms): 3 s on 4 vCPUs (AMD EPYC).", "Together these used 124 vCPU-hours."]}}